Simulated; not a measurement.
{"formula": "Ba2InAl7", "space_group": "P-4m2", "property": "relaxed structure and formation energy", "method": {"name": "r²SCAN", "program": "our DFT code", "known_error": "On alloys and other crystals with few anions or none in our tests, it missed measured formation enthalpies by 0.05 eV per atom and volumes by 1.5% on average. Its competing phases and elements may have used any of our builds. Put on one zero, their energies agreed within 0.13 meV per atom in nine of ten, but about one magnetic run in fifty ended in another state."}, "notes": ["A learned potential took the relaxation's first steps, and DFT finished it. No distortion of lower symmetry was looked for, except any that an order of spins or orbitals brings, so the crystal may be unstable against one.", "The hull is built from a list of measured and predicted phases of these elements, in the same method. Most of those were relaxed by a learned potential and then loosely by DFT, which in a few left the potential's cell as it was.", "The states at the Fermi level are averaged over about 0.1 eV.", "A label such as Al1 counts that element's sites, in the structure's order.", "The formation energy is relative to bcc Ba, tetragonal In and fcc Al.", "Our list of phases has no other structure of this formula, so none was compared."], "structure": {"cell": {"a": 4.636, "c": 11.36}, "sites": [["Ba", "2g", 0, 0.5, 0.254], ["In", "1a", 0, 0, 0], ["Al", "1b", 0.5, 0.5, 0], ["Al", "1c", 0.5, 0.5, 0.5], ["Al", "1d", 0, 0, 0.5], ["Al", "2g", 0, 0.5, 0.6278], ["Al", "2g", 0, 0.5, 0.8636]], "relaxed_in": "r²SCAN", "before_relaxation": {"source": "a calculated one from the Alexandria database", "space_group": "P-4m2", "cell": {"a": 4.629, "c": 11.46}, "sites": [["Ba", "2g", 0, 0.5, 0.2544], ["In", "1a", 0, 0, 0], ["Al", "1b", 0.5, 0.5, 0], ["Al", "1c", 0.5, 0.5, 0.5], ["Al", "1d", 0, 0, 0.5], ["Al", "2g", 0, 0.5, 0.6276], ["Al", "2g", 0, 0.5, 0.863]]}}, "values": {"formation_energy_eV_per_atom": -0.298, "energy_above_hull_meV_per_atom": 11, "cohesive_energy_eV_per_atom": 3.46, "band_gap_eV": 0.0, "states_at_fermi_level_per_eV_per_atom": 0.22, "unenhanced_sommerfeld_coefficient_mJ_per_K2_per_mol_of_atoms": 0.51, "density_g_per_cm3": 3.93, "volume_Å3_per_atom": 24.41, "magnetic_order": "none", "dimensions_of_bonding": 3, "is_polar": false, "nearest_neighbours_Å": {"Al–Al": 2.68, "In–Al": 2.79, "Ba–Al": 3.54}, "neighbours": {"Ba": "14 Al (8 at 3.54, 4 at 3.63 and 2 at 3.70 Å) and 2 In at 3.70 Å", "In": "8 Al (4 at 2.79 and 4 at 3.28 Å) and 4 Ba at 3.70 Å [distorted cuboctahedron]", "Al1": "4 Al at 2.79 Å, 4 In at 3.28 Å and 4 Ba at 3.70 Å [distorted cuboctahedron]", "Al2 and Al3": "8 Al (4 at 2.73 and 4 at 3.28 Å) and 4 Ba at 3.63 Å [distorted cuboctahedron]", "Al4": "5 Al (1 at 2.68 and 4 at 2.73 Å) and 4 Ba at 3.54 Å", "Al5": "3 Al (1 at 2.68 and 2 at 2.79 Å), 2 In at 2.79 Å and 4 Ba at 3.54 Å"}, "lowest_mixture_of_other_formulas": [{"formula": "BaAl4", "space_group": "I4/mmm", "share_of_atoms": 0.875, "formation_energy_eV_per_atom": -0.28, "structure_is_from": "the Materials Project"}, {"formula": "BaIn4", "space_group": "I4/mmm", "share_of_atoms": 0.125, "formation_energy_eV_per_atom": -0.513, "structure_is_from": "the Materials Project"}], "energy_above_that_mixture_meV_per_atom": 11}, "repeats": [{"of": "relaxation and ground state", "report": ["VASP relaxed Ba₂InAl₇ again in r²SCAN, from our DFT code's structure but with its own starting spins, with VASP's own PAW files and energies of the elements. Our DFT code's values are in brackets.", "It has space group P-4m2, with a = 4.627 Å (4.636 Å), c = 11.379 Å (11.360 Å), and no atom shifted by more than 0.007 Å within the cell.", "Formation energy: −0.296 eV per atom (−0.298).", "Volume: 24.36 Å³ per atom (24.41).", "Gap: 0.00 eV (0.00)."], "run_times": {"this_calculation": ["The learned potential PET-OMat, finite-difference Hessian to precondition DFT's relaxation, 2 runs (10 atoms): 9 to 10 s each on 4 vCPUs (Intel Xeon)."]}}], "notes_on_the_results": {"notes": ["The relaxed crystal is itself among the listed phases, one from Alexandria.", "No moments survive from a start with parallel spins.", "It has no gap, as the valence and conduction bands overlap, by at least 0.56 eV."]}, "run_times": {"relaxation_and_ground_state": ["The learned potential PET-MAD, first guess at the structure, which DFT may not use (10 atoms): 21 s on 4 vCPUs (Intel Xeon).", "Our DFT code, r²SCAN single point, 4 runs (10 atoms): from 9 s (36 k-points, spin-polarised) to 17 s (128 k-points, spin-polarised, light settings) on 4 vCPUs (AMD EPYC), summing to 48 s.", "Our DFT code, r²SCAN relaxation (10 atoms, 192 k-points, 5 steps): 7 s on 16 vCPUs (AMD EPYC).", "Our DFT code, r²SCAN single point with band energies, 2 runs (10 atoms, 196 k-points): 9 s (bands at 101 k-points) and 12 s (bands at 290 k-points) on 16 vCPUs (AMD EPYC).", "Our DFT code, r²SCAN single point with band energies, 2 runs (10 atoms, 196 k-points, bands at 18 k-points): 11 to 15 s each on 4 vCPUs (AMD EPYC).", "Together these used 14 vCPU-minutes."]}}